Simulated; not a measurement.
{"formula": "ScMgRhCu", "space_group": "F-43m", "property": "Bader charges", "method": {"name": "r²SCAN, with Bader's analysis of the density", "program": "our DFT code", "known_error": "In our tests on over 100 crystals, our DFT code's and VASP's mean charges of an element differed by 0.01 e in the median, and by about 0.3 e at most, in perchlorates, where our DFT code's match a calculation with all the electrons."}, "notes": ["A Bader charge is not an oxidation state: in a salt it's usually smaller, and in an alloy it also counts how the atoms share the space.", "Our own script averages the atoms' charges, and gives any maximum of the density on a bond between two like atoms of a non-metal or metalloid to those atoms.", "Electrons between the atoms, as in an electride, count as an atom's unless the density has a maximum there."], "structure": {"cell": {"a": 6.332}, "sites": [["Sc", "4a", 0, 0, 0], ["Mg", "4b", 0.5, 0.5, 0.5], ["Rh", "4c", 0.25, 0.25, 0.25], ["Cu", "4d", 0.75, 0.75, 0.75]], "relaxed_in": "r²SCAN", "starting_structure": "a calculated one from the Alexandria database"}, "values": {"mean_charges_e": {"Sc": 1.55, "Mg": 1.56, "Rh": -2.06, "Cu": -1.06}, "mean_basin_volumes_Å3": {"Sc": 10.5, "Mg": 5.6, "Rh": 27.5, "Cu": 19.9}}, "ground_state": {"method": "r²SCAN", "program": "our DFT code", "energy_above_hull_meV_per_atom": 98, "magnetic_order": "none"}, "run_times": {"this_property": ["Our DFT code, r²SCAN single point with Bader charges (4 atoms, 15×15×15 k-mesh): 25 s on 4 vCPUs (Intel Xeon)."]}}